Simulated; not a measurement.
{"formula": "Cs3Cu2I5", "space_group": "Pnma", "property": "relaxed structure and ground state", "method": {"name": "revPBE", "program": "dft", "in_general": "The crystal is relaxed with density functional theory in a plane-wave PAW code, using revPBE, a GGA functional, with spin. DFT starts from a learned potential's guess (PET-MAD or PET-OMat) where that lies near the starting structure, and from the starting structure too where the guess goes far. A few collinear magnetic orders are tried wherever a moment survives, and the relaxation keeps the starting symmetry unless such an order lowers it. All this is at 0 K, for perfectly ordered crystals, without zero-point energy, spin–orbit coupling, a Hubbard U or long-range dispersion forces.", "caveats": ["Spin–orbit coupling, which is left out, may narrow this gap. In our tests on 207 iodides, pooled over methods from PBE and r²SCAN to hybrids and G₀W₀, it took 0.2 eV off the gap in the median, and up to 0.5."]}, "structure": {"cell": {"a": 10.92, "b": 12.097, "c": 15.711}, "sites": [["Cs", "4c", 0.0828, 0.25, 0.0334], ["Cs", "8d", 0.0502, 0.5127, 0.3304], ["Cu", "4c", 0.207, 0.25, 0.4678], ["Cu", "4c", 0.2446, 0.25, 0.6286], ["I", "4c", 0.1677, 0.25, 0.7827], ["I", "4c", 0.2908, 0.25, 0.3116], ["I", "4c", 0.4675, 0.25, 0.0131], ["I", "8d", 0.1971, 0.5646, 0.0569]], "relaxed_in": "revPBE", "starting_structure": "a measured one from the Crystallography Open Database", "before_relaxation": {"space_group": "Pnma", "cell": {"a": 10.174, "b": 11.653, "c": 14.362}, "sites": [["Cs", "4c", 0.0948, 0.25, 0.0506], ["Cs", "8d", 0.0524, 0.5103, 0.3217], ["Cu", "4c", 0.2125, 0.25, 0.4527], ["Cu", "4c", 0.2409, 0.25, 0.6299], ["I", "4c", 0.1574, 0.25, 0.7931], ["I", "4c", 0.3012, 0.25, 0.2837], ["I", "4c", 0.4682, 0.25, 0.0108], ["I", "8d", 0.1918, 0.5609, 0.0516]]}}, "values": {"volume_Å3_per_atom": 51.89, "density_g_per_cm3": 3.71, "formation_energy_eV_per_atom": -1.018, "band_gap_eV": 2.32, "least_direct_gap_eV": 2.32, "magnetic_order": "none"}, "measured": ["Measured at an unlisted temperature: a = 10.174 Å, b = 11.653 Å and c = 14.362 Å (Jiang et al., RSC Advances, 2023; COD 7246300). The relaxed volume is 21.9% larger. In the measured cell, the relaxed fractional coordinates put the farthest atom 0.41 Å from its measured place. One Cs atom's 2 nearest Cu in the measured crystal lie at a mean of 4.16 Å, and in the relaxed one the same atoms lie at a mean of 4.29 Å. One Cu atom's 4 nearest I in the measured crystal lie at a mean of 2.68 Å, and in the relaxed one the same atoms lie at a mean of 2.73 Å. Either the calculation or the measurement may be at fault, since published coordinates are often much less sure than the cell."], "notes_on_the_results": {"notes": ["Relaxed Cs₃Cu₂I₅: space group Pnma, 40 atoms in the primitive cell, 51.89 Å³ per atom, 3.71 g/cm³", "Neighbours: Cs1 has 7 I at 4.01 to 4.21 Å and 1 Cu at 4.10 Å [1 more I at 4.93 Å]. Cs2 has 9 I at 4.06 to 4.81 Å and 3 Cu (1 at 4.21, 1 at 4.36 and 1 at 4.83 Å). Cu1 has 1 Cu at 2.56 Å and 4 I (1 at 2.62, 1 at 2.63 and 2 at 2.84 Å) [CuI₄ tetrahedron, angles 104 to 117°]. Cu2 has 1 Cu at 2.56 Å and 3 I (1 at 2.56 and 2 at 2.59 Å) [CuI₃, with angles of 119 and 120°]. I1 and I3 have 1 Cu at 2.56 to 2.63 Å and 5 Cs at 4.05 to 4.28 Å. I2 has 1 Cu at 2.62 Å and 6 Cs (3 at 4.01 to 4.13 and 3 at 4.81 to 4.93 Å). I4 has 2 Cu at 2.59 and 2.84 Å (56° apart) and 5 Cs at 4.02 to 4.63 Å.", "DFT ends in this structure from a learned potential's guess, which lay near the starting structure.", "Formation energy: −1.018 eV per atom, from bcc Cs (space group Im-3m), fcc Cu (space group Fm-3m) and solid I₂ (space group Cmce).", "Magnetism: no moments survive from a start with parallel spins.", "Band gap (revPBE): 2.32 eV, direct, at Γ. Spin–orbit coupling, which is left out, may narrow this gap. In our tests on 207 iodides, pooled over methods from PBE and r²SCAN to hybrids and G₀W₀, it took 0.2 eV off the gap in the median, and up to 0.5."]}, "run_times": {"this_calculation": ["The learned potential PET-MAD, first guess at the structure, which DFT may not use (40 atoms): 18 s on 4 vCPUs (AMD EPYC).", "revPBE single point (40 atoms, 8 k-points, spin-polarised): 45 s on 16 vCPUs (Intel Xeon).", "revPBE relaxation, 3 runs (40 atoms): from 18 s (8 k-points, 2 steps) to 70 s (8 k-points, 10 steps) on 16 vCPUs, summing to 2.2 min.", "revPBE single point with band energies, 2 runs (40 atoms, 8 k-points): 19 s (bands at 6 k-points) and 66 s (bands at 42 k-points) on 16 vCPUs (AMD EPYC).", "Together these used 72 vCPU-minutes."]}}